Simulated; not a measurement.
{"formula": "C16H16N4OS", "space_group": "P-1", "property": "refractive index and optical absorption", "method": {"name": "r²SCAN+rVV10 by independent particles, moved to HSE06's gap, without excitons, local fields, phonons or spin–orbit coupling", "program": "dft", "known_error": "In our tests on three crystals of molecules or rare-gas atoms the refractive index was 6 to 9% too high, partly because their relaxed cells are denser than the measured ones."}, "notes": ["Local fields, which are strong in a molecule or a molecular ion, would lower the index most along its bonds, and can halve the birefringence, though they hardly changed a carbonate's.", "The onsets rest on HSE06's gap, which is too narrow in such crystals, and leave out excitons, which lower a real edge and so take back much of that error, or reverse it. In our two tests, that gap lay 0.3 and 0.4 eV above the measured edge of absorption.", "Coordinates of k are in the reciprocal axes of the conventional cell.", "The remaining notes are on the crystal's structure and ground state.", "In a crystal of molecules, the gap in r²SCAN+rVV10 was typically 35 to 45% narrower than by G₀W₀ in our tests."], "values": {"refractive_index_at_long_wavelengths": 1.84, "electronic_permittivity": 3.4, "refractive_index_at_589_nm": 1.94, "refractive_index_at_589_nm_by_polarisation": {"at 35° from c": 1.73, "at 39° from b": 1.83, "at 36° from a": 2.23}, "birefringence_at_long_wavelengths": 0.359, "birefringence_at_589_nm": 0.497, "abbe_number": 9.5, "onset_of_direct_absorption_at_1_per_μm_eV": 3.3, "onset_above_band_gap_eV": 0.12, "onset_of_direct_absorption_at_10_per_μm_eV": 3.35, "direct_absorption_at_589_nm_per_μm": 0, "efficiency_of_an_ideal_solar_cell_0.5_μm_thick_by_direct_absorption_percent": 2.3}, "structure": {"cell": {"a": 6.243, "b": 9.764, "c": 13.041, "alpha": 107.53, "beta": 98.83, "gamma": 94.96}, "sites": [["C", "2i", 0.0054, 0.1524, 0.1554], ["C", "2i", 0.0698, 0.0486, 0.7354], ["C", "2i", 0.1018, 0.8575, 0.4162], ["C", "2i", 0.1018, 0.9464, 0.2076], ["C", "2i", 0.1007, 0.1527, 0.672], ["C", "2i", 0.1413, 0.0455, 0.1527], ["C", "2i", 0.1699, 0.8434, 0.789], ["C", "2i", 0.1856, 0.7166, 0.3704], ["C", "2i", 0.2067, 0.9428, 0.7349], ["C", "2i", 0.2162, 0.2631, 0.0563], ["C", "2i", 0.2183, 0.378, 0.4936], ["C", "2i", 0.2803, 0.3805, 0.8275], ["C", "2i", 0.3288, 0.474, 0.5937], ["C", "2i", 0.3121, 0.2572, 0.444], ["C", "2i", 0.3911, 0.6795, 0.4158], ["C", "2i", 0.4724, 0.5544, 0.3602], ["H", "2i", 0.0601, 0.8652, 0.496], ["H", "2i", 0.0624, 0.3952, 0.4535], ["H", "2i", 0.1143, 0.5555, 0.8625], ["H", "2i", 0.2101, 0.8649, 0.206], ["H", "2i", 0.2066, 0.1667, -0.0145], ["H", "2i", 0.225, 0.9503, 0.4285], ["H", "2i", 0.2122, 0.3587, 0.0301], ["H", "2i", 0.25, 0.1389, 0.6383], ["H", "2i", 0.2757, 0.7611, 0.79], ["H", "2i", 0.2766, 0.0385, 0.1093], ["H", "2i", 0.2608, 0.5693, 0.6353], ["H", "2i", 0.2305, 0.1811, 0.3655], ["H", "2i", 0.3423, 0.9378, 0.6913], ["H", "2i", 0.3552, 0.5687, 0.9548], ["H", "2i", 0.3684, 0.2759, 0.1146], ["H", "2i", 0.3796, 0.4841, 0.2821], ["O", "2i", 0.0309, 0.2565, 0.1074], ["N", "2i", 0.0583, 0.6283, 0.2841], ["N", "2i", 0.1169, 0.3062, 0.7422], ["N", "2i", 0.2552, 0.5165, 0.8811], ["N", "2i", 0.4975, 0.7732, 0.5123], ["S", "2i", 0.5028, 0.3045, 0.8591]], "relaxed_in": "r²SCAN+rVV10", "starting_structure": "a measured one from the Crystallography Open Database"}, "ground_state": {"method": "r²SCAN+rVV10", "program": "dft", "energy_above_hull_meV_per_atom": 226, "magnetic_order": "none"}, "notes_on_the_results": {"notes": ["Every transition is moved up by 0.81 eV, which makes the least direct gap 3.22 eV, as in HSE06. The band gap in HSE06 is 3.18 eV, and without phonons nothing is absorbed between the two.", "The transition across r²SCAN+rVV10's least direct gap, at the zone-boundary point k = (0.5, −0.5, 0), is forbidden or nearly so: its Kane energy 2|p|²/m is under 0.01 eV. The first transition at that point whose mean Kane energy is 1 eV or more lies 0.48 eV higher.", "Some polarisation reaches 1 per μm at 3.25 eV, and at 3.47 eV all of them do, a spread of 0.22 eV. The first polarisation lies at 18° from a and the last at 42° from b, 63° apart.", "Up to 10 eV, the mean ε₂, smoothed by 0.1 eV, has 5 peaks, of which the lowest in energy and the most prominent are 5.5 at 3.5 eV, 3.4 at 5.7 eV, 3.1 at 6.1 eV and 2.9 at 6.5 eV.", "Sunlight (AM1.5G) offers 1.1 mA/cm² above the band gap of 3.18 eV, of which a film 500 nm thick on a mirror, with no reflection at its front, absorbs 0.9. With only the radiative loss of a perfect absorber with that gap, a film's efficiency would be 2.3%.", "The remaining notes are on the crystal's structure and ground state.", "Its volume ends 6% smaller than in the measured structure from which it began. The calculation leaves out thermal and zero-point expansion."]}, "run_times": {"this_property": ["HSE06 single point with band energies (76 atoms, 12 k-points, bands at 6 k-points): 77 s on 32 vCPUs (Intel Xeon).", "r²SCAN+rVV10 single point with independent-particle optics (76 atoms, 30 k-points, 293 bands, k·p interpolation between the k-points): 2.0 min on 16 vCPUs (Intel Xeon).", "r²SCAN+rVV10 single point with independent-particle optics (76 atoms, 30 k-points, 1 k-point for the optics, 98 empty bands): 62 s on 16 vCPUs (Intel Xeon).", "Together these used 90 vCPU-minutes."]}}